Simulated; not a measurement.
{"formula": "SrZnNiF6", "space_group": "P-31c", "property": "dielectric response", "method": {"name": "r²SCAN+U (U = 2.4 eV on Ni) finite displacements for the vibrations and the Born charges, by forces and Berry phases, and HSE06 perturbation theory for the electronic permittivity, at 0 K, in its magnetic order", "program": "dft", "known_error": "In our tests of this method on magnetic insulators in which HSE06 gave a value, most of them with a U, the electronic permittivity was typically 5% from the measured one (12 crystals, whose mean errors reached 10%), and the static one typically 7% (15, many measured at room temperature, whose mean errors reached 21%)."}, "notes": ["Perturbation theory here doesn't take r²SCAN with spin, so the electronic permittivity is HSE06's, on the same structure.", "The indices and the reflectance, at normal incidence, hold well below the gap and above the vibrations, and the polarisability is by Clausius and Mossotti's relation. A single permittivity is a mean over directions, and the single index and the reflectance follow from the mean electronic permittivity. The principal indices are listed lowest first, and the birefringence is their spread.", "Tensors have x along a and y in the plane of a and b, and a Born tensor is that of the atom at its site's listed position, with a row for each direction of the field.", "The listed frequencies are harmonic, at Γ and transverse, with each degenerate set given once. Stability away from Γ wasn't calculated.", "The remaining notes are on the crystal's structure and ground state.", "In our tests on five chlorides and bromides, the gap in r²SCAN with a U was up to 1.5 eV too narrow. We have tested no fluoride, whose gap may be several eV too narrow.", "r²SCAN+U can choose the wrong magnetic order, or give one to a crystal that really has none."], "caution": "The crystal's structure or ground state is in some doubt; see the notes after the results.", "structure": {"cell": {"a": 5.279, "c": 10.448}, "sites": [["Sr", "2b", 0, 0, 0], ["Zn", "2c", "1/3", "2/3", 0.25], ["Ni", "2d", "2/3", "1/3", 0.25], ["F", "12i", 0.0031, 0.3658, 0.6434]], "relaxed_in": "r²SCAN+U (U = 2.4 eV on Ni)", "starting_structure": "a calculated one from the Alexandria database"}, "values": {"static_permittivity": 6.59, "electronic_permittivity": 2.14, "ionic_permittivity": 4.45, "refractive_index": 1.46, "principal_refractive_indices": [1.446, 1.47, 1.47], "birefringence": 0.024, "reflectance_below_the_gap": 0.035, "electronic_polarisability_Å3_per_formula_unit": 8.27, "static_permittivity_tensor": [[6.3, 0, 0], [0, 6.3, 0], [0, 0, 7.15]], "electronic_permittivity_tensor": [[2.16, 0, 0], [0, 2.16, 0], [0, 0, 2.09]], "born_charges_e": [{"site": "Sr", "mean": 2.5, "tensor": [[2.38, -0.01, 0], [0.01, 2.38, 0], [0, 0, 2.73]]}, {"site": "Zn", "mean": 2.17, "tensor": [[2.32, 0, 0], [0, 2.32, 0], [0, 0, 1.86]]}, {"site": "Ni", "mean": 1.99, "tensor": [[2.13, 0, 0], [0, 2.13, 0], [0, 0, 1.72]]}, {"site": "F", "mean": -1.11, "tensor": [[-1.17, -0.1, 0.14], [-0.1, -1.11, -0.32], [0.16, -0.33, -1.05]]}], "infrared_active_frequencies_cm-1": [95, 105, 120, 136, 146, 185, 235, 243, 267, 328, 347, 348, 386, 413], "permittivity_that_each_adds": [1.18, 0.01, 0.16, 1.12, 0.0, 0.29, 0.06, 0.05, 0.05, 0.0, 1.06, 0.17, 0.27, 0.02], "other_optical_frequencies_cm-1": [78, 95, 134, 140, 169, 192, 194, 211, 215, 243, 271, 330, 354, 356, 415, 418, 419, 457, 465, 477], "highest_polar_longitudinal_frequency_cm-1": 488}, "ground_state": {"method": "r²SCAN+U", "program": "dft", "energy_above_hull_meV_per_atom": 13, "magnetic_order": "ferromagnetic", "kind_of_order_is_decided_in_this_method": false}, "notes_on_the_results": {"notes": ["Of the 4.45 that the ions add to the mean permittivity, 1.18 comes from the vibration at 95 cm⁻¹ (kinetic energy 64% F and 32% Sr), 1.12 from that at 136 cm⁻¹ (61% Sr and 30% F) and 1.06 from that at 347 cm⁻¹ (70% F and 22% Ni). The polar vibrations' mean frequency, weighted by what each adds and taken over inverse squares, is 140 cm⁻¹.", "The lowest optical vibration's kinetic energy is 48% F, 28% Zn and 24% Ni, and the highest one's 69% F and 21% Ni.", "The structure's symmetry forbids piezoelectricity.", "For comparison, the crystal was relaxed again and calculated wholly in PBEsol, with a U of 6.2 eV on Ni. Its volume there is 0.3% smaller. Its gap on the k-mesh is then 4.98 eV. That gives a mean electronic permittivity of 2.33 and a static one of 6.98, with the lowest vibration at 78 cm⁻¹. That relaxation, and any run in PBEsol with phonons or Berry phases, count in this record's times, but not in its values.", "The remaining notes are on the crystal's structure and ground state.", "The magnetic order is undecided, since the lowest states are too close to rank with confidence.", "The gap depends on the order: in r²SCAN+U and on the same k-points, another state, with opposed spins and no net moment, has a gap that is 0.05 eV wider."]}, "run_times": {"this_property": ["r²SCAN+U finite-difference Γ-point phonons with their ground state (18 atoms, 48 k-points, spin-polarised): 95 s on 16 vCPUs (AMD EPYC).", "r²SCAN+U single point with Berry-phase polarisation (18 atoms, 75 k-points, spin-polarised): 16 s on 4 vCPUs (AMD EPYC).", "r²SCAN+U single point with Berry-phase polarisation, 9 runs (18 atoms, 75 k-points, spin-polarised): 22 to 28 s each on 16 vCPUs, summing to 3.7 min.", "HSE06 single point (18 atoms, 12 k-points, spin-polarised): 22 s on 16 vCPUs (AMD EPYC).", "HSE06 DFPT permittivity and Born charges with their ground state (18 atoms, 12 k-points, further k-points of its own for the field's response, spin-polarised): 3.1 min on 16 vCPUs (AMD EPYC).", "PBEsol+U single point, 2 runs (18 atoms, spin-polarised): 11 s (48 k-points) and 36 s (196 k-points) on 4 vCPUs (AMD EPYC).", "PBEsol+U relaxation (18 atoms, 48 k-points, spin-polarised, 5 steps): 17 s on 4 vCPUs (AMD EPYC).", "PBEsol+U single point with band energies, 3 runs (18 atoms, 196 k-points, spin-polarised): from 11 s (bands at 15 k-points) to 13 s (bands at 36 k-points) on 16 vCPUs (AMD EPYC), summing to 36 s.", "PBEsol+U DFPT Γ-point phonons, permittivity and Born charges with their ground state (18 atoms, 48 k-points, further k-points of its own for the field's response, spin-polarised): 63 s on 16 vCPUs (Intel Xeon).", "Together these used 2.9 vCPU-hours."]}}